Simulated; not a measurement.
{"material": "PdIn on GaAs(001)", "family": "semiconductors under one contact", "design": {"semiconductor": "GaAs", "face": "(001)", "contact": "PdIn"}, "name": "PdIn on GaAs(001)", "semiconductor": "GaAs", "semiconductor_face": "(001)", "contact": "PdIn", "contact_structure": "CsCl type", "contact_space_group": "Pm-3m", "spin": "none, so any magnetic order is left out", "terminating_element": null, "segregated_element": null, "method": "Periodic cells of alternating semiconductor and contact, each with two interfaces and its own orientation of the contact, which takes the strain. The learned potential PET-MAD chose each cell's endings and arrangement. Our DFT code then relaxed all but the semiconductor's middle in r²SCAN (PAW, 480 eV). A barrier joins r²SCAN's Fermi level to the bulk's HSE06 band edges through the electrostatic potential in that middle, with spin–orbit coupling in the valence edge. It and the interface energy are means of the cell's two interfaces. The interface energy is against the bulk semiconductor and the strained contact, whose strain energy is the learned potential's, at the chemical potentials given, which are in the middle of any range that is left free, and against the pure element for any added atoms. That with no reservoir has each cell at the potentials that favour it least, of those that the two crystals allow. A relaxation has settled once its forces are under 0.12 eV/Å and the next step promises under 0.03 eV, or once they are under 0.35 eV/Å and two steps have gained under 0.03 eV.", "check_against_measurements": {"summary": "The calculated electron barriers were compared with 84 published values, for cleanly laid metals and a few silicides on 16 semiconductors, and their difference between two semiconductors under one contact was 0.42 eV off (root mean square), or 0.38 eV without two partly finished cases. Diamond, SiC, GaN and ZnO were then set aside, as their barriers had been 0.6 to 1.2 eV off in separate checks of changing the contact, and on the other eleven it was 0.30 eV off, against 0.58 eV for predicting none, with barriers that were 0.16 eV too low on average, and nearly 0.4 eV on ZnS, ZnTe and CdTe. The difference between two contacts on one III–V crystal was worse than predicting none, and so was that between two nitrides or other such compounds on Si or Ge. On Ge, counting a later comparison, six of the seven contacts that were calculated under 0.35 eV measure 0.49 to 0.60. The ordered alloys, InAs, GaSb, AlSb, AlP, BP, BAs, BeTe, CdSe, the polar faces of CdS, compound contacts on any of these but Si and Ge, hole barriers, interface energies and the effect of changing the face are unchecked.", "properties": {"electron barrier": {"bar": "missed, with an error in a change of 0.42 eV, against a bar of 0.40 and 1.50 for predicting no change, once two partly finished cases are counted", "least_change_taken_as_resolved": "0.45 eV"}}, "failed": {"a barrier's change between two contacts on one III–V crystal": "an error in a change of 0.22 eV, against a bar of 0.40 and 0.17 for predicting no change", "a barrier's change between two nitrides or other such compounds on Si or Ge": "an error in a change of 0.36 eV, against a bar of 0.40 and 0.26 for predicting no change"}}, "notes": ["arsenic's chemical potential is against its layers as r²SCAN relaxed them, which lie much further apart than in grey arsenic", "every interface is clean and at 0 K; the search lets the outer 3 to 4 Å of each crystal mix, which for a reactive metal can take up most or all of the contact, as that may be only 11 Å thick", "the search is short and can miss the lowest arrangement, and the barriers have no image lowering or band bending", "the k-mesh is shifted to leave out the zone's centre, so states at a band's very edge aren't sampled; a negative barrier means that the Fermi level lies in the band, and its size is rough", "VASP supplied the band edges' small steps from the k-mesh to the true extrema, and the spin–orbit shift"], "caution": "Some of these results are doubtful; see the notes after them.", "electron_barrier_eV": 0.7, "hole_barrier_eV": 0.52, "hse06_band_gap_eV": 1.23, "interface_energy_J_per_m2": 0.91, "interface_energy_with_no_reservoir_J_per_m2": 1.29, "values_are": "means over the cells", "cells_without_a_result": 0, "barrier_standard_error_eV": 0.07, "barrier_standard_error_is": "from the 0.14 eV by which such a contact's cells usually scatter", "chemical_potentials_against_the_elements_eV": {"Ga": -0.45, "As": -0.45, "Pd": -0.57, "In": -0.57}, "cells": [{"contact_face": "(111)", "contact_strains_percent": [4.1, 0.2], "area_angstrom2": 96.5, "formula": "As42Ga46In30Pd35", "electron_barrier_eV": 0.74, "hole_barrier_eV": 0.49, "interface_energy_J_per_m2": 0.82, "rough_electron_barriers_at_the_semiconductors_upper_and_lower_faces_from_the_field_in_its_middle_eV": [0.65, 0.82], "k_mesh": [4, 2, 1], "largest_force_eV_per_angstrom": 0.053, "relaxation_settled": true, "thickest_mixed_layer_angstrom": 0.0, "contact_atoms": 65, "contact_atoms_over_3.6_angstrom_from_the_semiconductors": 36, "structure_from_the_learned_potential": {"lattice_angstrom": [[-8.019, 0.0, 0.0], [-4.01, -12.029, 0.0], [4.336, 1.162, 32.762]], "species": ["In", "In", "In", "In", "In", "Pd", "Pd", "Pd", "Pd", "Pd", "In", "In", "In", "In", "In", "Pd", "Pd", "Pd", "Pd", "Pd", "Ga", "Ga", "Ga", "Ga", "As", "As", "As", "As", "As", "As", "Ga", "Ga", "Ga", "Ga", "Ga", "Ga", "As", "As", "As", "As", "As", "As", "Ga", "Ga", "Ga", "Ga", "Ga", "Ga", "As", "As", "As", "As", "As", "As", "Ga", "Ga", "Ga", "Ga", "Ga", "Ga", "As", "As", "As", "As", "As", "As", "Ga", "Ga", "Ga", "Ga", "Ga", "Ga", "As", "As", "As", "As", "As", "As", "Ga", "Ga", "Ga", "Ga", "Ga", "Ga", "As", "As", "As", "As", "As", "As", "Ga", "Ga", "Ga", "Ga", "Ga", "Ga", "As", "As", "As", "As", "As", "As", "Ga", "Ga", "Ga", "Ga", "Ga", "Ga", "Pd", "Pd", "Pd", "Pd", "Pd", "In", "In", "In", "In", "In", "Pd", "Pd", "Pd", "Pd", "Pd", "In", "In", "In", "In", "In", "Pd", "Pd", "Pd", "Pd", "Pd", "In", "In", "In", "In", "In", "Pd", "Pd", "Pd", "Pd", "Pd", "In", "In", "In", "In", "In", "Pd", "Pd", "Pd", "Pd", "Pd"], "cartesian_positions_angstrom": [[-5.601, -7.988, -13.523], [-5.672, -3.192, -13.416], [-1.645, -0.759, -13.446], [-9.613, -5.616, -13.331], [-9.625, -10.366, -13.33], [-2.9, -3.175, -12.48], [-6.906, -0.764, -12.485], [-2.865, -7.988, -12.453], [-6.771, -5.552, -12.159], [-6.784, -10.469, -12.178], [-8.198, -8.013, -11.697], [-4.283, -0.606, -11.524], [-8.296, -3.387, -11.526], [-4.04, -5.66, -11.34], [-4.051, -10.345, -11.372], [-5.516, -8.009, -10.904], [-5.18, -3.109, -10.735], [-1.177, -0.872, -10.764], [-9.319, -10.111, -10.338], [-9.323, -5.932, -10.329], [-2.806, -2.575, -9.92], [-6.828, -1.401, -9.941], [-6.803, -6.002, -9.672], [-6.796, -10.049, -9.688], [-9.828, -8.024, -8.843], [-6.04, -3.959, -8.52], [-2.043, -0.068, -8.523], [-10.064, -11.68, -8.483], [-2.032, -4.348, -8.486], [-5.981, -8.031, -8.406], [-3.812, -8.025, -7.22], [-8.09, -8.023, -7.087], [-4.08, -0.096, -7.087], [-8.077, -3.917, -7.088], [-4.058, -11.895, -7.063], [-4.048, -4.154, -7.062], [-8.017, -5.982, -5.687], [-8.025, -1.926, -5.683], [-4.002, -6.107, -5.656], [-4.015, -2.09, -5.684], [-8.017, -10.062, -5.686], [-4.006, -9.941, -5.657], [-6.015, -10.024, -4.253], [-6.015, -6.015, -4.253], [-10.024, -10.024, -4.253], [-10.024, -6.015, -4.253], [-2.005, -2.005, -4.253], [-6.015, -2.005, -4.253], [-6.015, -8.019, -2.835], [-6.015, -4.01, -2.835], [-10.024, -8.019, -2.835], [-2.005, -4.01, -2.835], [-2.005, 0.0, -2.835], [-6.015, 0.0, -2.835], [-4.01, -12.029, -1.418], [-4.01, -8.019, -1.418], [-8.019, -12.029, -1.418], [-8.019, -8.019, -1.418], [-8.019, -4.01, -1.418], [-4.01, -4.01, -1.418], [-4.01, -10.024, 0.0], [-4.01, -6.015, 0.0], [-8.019, -10.024, 0.0], [-8.019, -6.015, 0.0], [-8.019, -2.005, 0.0], [-4.01, -2.005, 0.0], [-6.015, -2.005, 1.418], [-10.024, -10.024, 1.418], [-2.005, -2.005, 1.418], [-6.015, -10.024, 1.418], [-6.015, -6.015, 1.418], [-2.005, -6.015, 1.418], [-10.024, -12.029, 2.835], [-10.024, -8.019, 2.835], [-6.015, -12.029, 2.835], [-6.015, -8.019, 2.835], [-6.015, -4.01, 2.835], [-2.005, -4.01, 2.835], [-4.01, -4.01, 4.253], [-8.019, -12.029, 4.253], [-8.019, -4.01, 4.253], [-4.01, -12.029, 4.253], [-4.01, -8.019, 4.253], [-8.019, -8.019, 4.253], [-4.012, -2.007, 5.721], [-8.024, -10.012, 5.698], [-7.985, -2.007, 5.639], [-4.004, -10.018, 5.663], [-4.018, -6.028, 5.704], [-8.009, -6.02, 5.67], [-1.926, -2.006, 7.051], [-10.0, -6.017, 7.077], [-5.991, -10.01, 7.074], [-10.046, -10.004, 7.105], [-6.035, -6.032, 7.126], [-6.054, -2.011, 7.143], [-5.988, -12.025, 8.478], [-1.976, -4.008, 8.493], [-10.174, -11.975, 8.558], [-6.154, -4.059, 8.582], [-10.013, -7.978, 8.582], [-6.019, -8.07, 8.596], [-4.027, -0.762, 9.58], [-4.013, -3.215, 9.604], [-3.997, -7.532, 10.031], [-8.032, -8.546, 10.057], [-8.164, -4.043, 10.184], [-4.156, -11.982, 10.163], [-9.632, -6.805, 11.124], [-9.659, -11.561, 11.112], [-5.641, -4.396, 11.147], [-5.616, -9.183, 11.149], [-1.319, -1.995, 11.166], [-2.889, -4.464, 11.973], [-6.9, -11.516, 11.906], [-6.921, -6.704, 11.916], [-10.923, -9.273, 11.998], [-6.774, -1.976, 11.962], [-4.06, -1.963, 11.963], [-4.268, -6.807, 12.428], [-8.257, -9.177, 12.484], [-8.258, -4.419, 12.711], [-4.274, -11.564, 12.67], [-9.496, -11.657, 13.789], [-5.487, -4.366, 13.831], [-1.571, -1.994, 13.809], [-9.547, -6.842, 13.798], [-5.529, -9.165, 13.84], [-6.896, -2.022, 14.77], [-6.792, -11.598, 14.739], [-10.792, -9.287, 14.837], [-6.849, -6.744, 14.738], [-2.776, -4.391, 14.84], [-4.134, -11.638, 15.597], [-8.111, -9.205, 15.596], [-4.143, -6.824, 15.484], [-8.128, -4.409, 15.664], [-4.163, -1.995, 15.543], [-5.376, -4.413, 16.614], [-1.498, -2.036, 16.576], [-9.458, -11.608, 16.529], [-5.393, -9.239, 16.633], [-9.522, -6.833, 16.523], [-6.768, -1.982, 17.509], [-6.76, -11.656, 17.496], [-10.715, -9.232, 17.611], [-6.75, -6.816, 17.501], [-2.692, -4.429, 17.626], [-4.085, -6.832, 18.244], [-7.963, -4.363, 18.484], [-4.099, -2.041, 18.36], [-4.104, -11.603, 18.397], [-7.98, -9.258, 18.409]]}, "structure_relaxed_in_r2scan": {"lattice_angstrom": [[-8.019, 0.0, 0.0], [-4.01, -12.029, 0.0], [3.939, 1.184, 32.82]], "species": ["In", "In", "In", "In", "In", "Pd", "Pd", "Pd", "Pd", "Pd", "In", "In", "In", "In", "In", "Pd", "Pd", "Pd", "Pd", "Pd", "Ga", "Ga", "Ga", "Ga", "As", "As", "As", "As", "As", "As", "Ga", "Ga", "Ga", "Ga", "Ga", "Ga", "As", "As", "As", "As", "As", "As", "Ga", "Ga", "Ga", "Ga", "Ga", "Ga", "As", "As", "As", "As", "As", "As", "Ga", "Ga", "Ga", "Ga", "Ga", "Ga", "As", "As", "As", "As", "As", "As", "Ga", "Ga", "Ga", "Ga", "Ga", "Ga", "As", "As", "As", "As", "As", "As", "Ga", "Ga", "Ga", "Ga", "Ga", "Ga", "As", "As", "As", "As", "As", "As", "Ga", "Ga", "Ga", "Ga", "Ga", "Ga", "As", "As", "As", "As", "As", "As", "Ga", "Ga", "Ga", "Ga", "Ga", "Ga", "Pd", "Pd", "Pd", "Pd", "Pd", "In", "In", "In", "In", "In", "Pd", "Pd", "Pd", "Pd", "Pd", "In", "In", "In", "In", "In", "Pd", "Pd", "Pd", "Pd", "Pd", "In", "In", "In", "In", "In", "Pd", "Pd", "Pd", "Pd", "Pd", "In", "In", "In", "In", "In", "Pd", "Pd", "Pd", "Pd", "Pd"], "cartesian_positions_angstrom": [[-5.418, -8.037, -13.537], [-5.471, -3.306, -13.468], [-1.433, -0.609, -13.482], [-9.558, -5.642, -13.322], [-9.605, -10.384, -13.328], [-2.927, -2.782, -12.526], [-6.9, -1.125, -12.484], [-2.831, -8.01, -12.422], [-6.9, -5.578, -12.237], [-6.886, -10.419, -12.239], [-8.192, -8.017, -11.724], [-4.337, -0.561, -11.525], [-8.37, -3.394, -11.558], [-4.046, -5.647, -11.418], [-4.048, -10.37, -11.381], [-5.546, -8.002, -10.921], [-5.308, -3.14, -10.776], [-1.292, -0.845, -10.78], [-9.392, -10.066, -10.311], [-9.396, -5.97, -10.317], [-2.893, -2.606, -9.965], [-6.917, -1.419, -9.928], [-6.82, -5.992, -9.714], [-6.827, -10.018, -9.706], [-9.787, -8.015, -8.793], [-6.072, -3.975, -8.511], [-2.051, -0.005, -8.517], [-10.089, -11.711, -8.498], [-2.071, -4.332, -8.51], [-5.95, -8.003, -8.401], [-3.783, -8.018, -7.231], [-8.049, -8.019, -7.066], [-4.08, -0.099, -7.104], [-8.099, -3.916, -7.098], [-4.068, -11.876, -7.06], [-4.068, -4.16, -7.068], [-8.018, -5.971, -5.681], [-8.033, -1.921, -5.685], [-4.001, -6.108, -5.653], [-4.019, -2.09, -5.686], [-8.017, -10.07, -5.683], [-4.001, -9.927, -5.65], [-6.015, -10.024, -4.253], [-6.015, -6.015, -4.253], [-10.024, -10.024, -4.253], [-10.024, -6.015, -4.253], [-2.005, -2.005, -4.253], [-6.015, -2.005, -4.253], [-6.015, -8.019, -2.835], [-6.015, -4.01, -2.835], [-10.024, -8.019, -2.835], [-2.005, -4.01, -2.835], [-2.005, 0.0, -2.835], [-6.015, 0.0, -2.835], [-4.01, -12.029, -1.418], [-4.01, -8.019, -1.418], [-8.019, -12.029, -1.418], [-8.019, -8.019, -1.418], [-8.019, -4.01, -1.418], [-4.01, -4.01, -1.418], [-4.01, -10.024, 0.0], [-4.01, -6.015, 0.0], [-8.019, -10.024, 0.0], [-8.019, -6.015, 0.0], [-8.019, -2.005, 0.0], [-4.01, -2.005, 0.0], [-6.015, -2.005, 1.418], [-10.024, -10.024, 1.418], [-2.005, -2.005, 1.418], [-6.015, -10.024, 1.418], [-6.015, -6.015, 1.418], [-2.005, -6.015, 1.418], [-10.024, -12.029, 2.835], [-10.024, -8.019, 2.835], [-6.015, -12.029, 2.835], [-6.015, -8.019, 2.835], [-6.015, -4.01, 2.835], [-2.005, -4.01, 2.835], [-4.01, -4.01, 4.253], [-8.019, -12.029, 4.253], [-8.019, -4.01, 4.253], [-4.01, -12.029, 4.253], [-4.01, -8.019, 4.253], [-8.019, -8.019, 4.253], [-4.024, -2.003, 5.726], [-8.029, -10.019, 5.682], [-7.961, -2.003, 5.638], [-3.996, -10.022, 5.652], [-4.015, -6.018, 5.682], [-8.011, -6.013, 5.654], [-1.916, -1.994, 7.036], [-10.007, -5.99, 7.064], [-5.994, -10.039, 7.05], [-10.038, -10.007, 7.107], [-6.028, -6.015, 7.096], [-6.054, -2.002, 7.209], [-5.948, -12.025, 8.487], [-1.936, -3.99, 8.488], [-10.208, -11.947, 8.588], [-6.176, -4.082, 8.592], [-9.978, -7.966, 8.526], [-5.971, -8.057, 8.495], [-4.013, -0.754, 9.528], [-3.998, -3.23, 9.554], [-3.964, -7.803, 9.957], [-7.941, -8.266, 9.96], [-8.166, -4.208, 10.231], [-4.174, -11.845, 10.266], [-9.266, -6.477, 11.151], [-9.625, -11.636, 11.149], [-5.577, -4.402, 11.166], [-5.23, -9.589, 11.187], [-1.239, -2.017, 11.147], [-2.906, -4.474, 12.014], [-6.92, -11.56, 11.994], [-6.699, -6.69, 12.035], [-10.712, -9.359, 12.092], [-6.744, -2.018, 11.97], [-4.002, -1.989, 11.878], [-4.021, -6.973, 12.312], [-8.012, -9.056, 12.333], [-8.213, -4.327, 12.837], [-4.24, -11.744, 12.924], [-9.536, -11.812, 13.821], [-5.534, -4.342, 13.863], [-1.706, -2.043, 13.793], [-9.612, -6.846, 13.789], [-5.57, -9.201, 13.841], [-7.03, -2.029, 14.812], [-6.89, -11.73, 14.868], [-11.028, -9.164, 14.868], [-7.016, -6.898, 14.803], [-2.925, -4.431, 14.915], [-4.219, -11.643, 15.679], [-8.264, -9.291, 15.397], [-4.302, -6.793, 15.517], [-8.223, -4.458, 15.598], [-4.278, -2.021, 15.653], [-5.484, -4.376, 16.669], [-1.59, -2.099, 16.567], [-9.539, -11.535, 16.543], [-5.526, -9.306, 16.671], [-9.62, -6.83, 16.537], [-6.876, -1.908, 17.577], [-6.881, -11.696, 17.609], [-10.882, -9.194, 17.63], [-6.888, -6.793, 17.56], [-2.824, -4.492, 17.68], [-4.192, -6.855, 18.288], [-8.104, -4.306, 18.288], [-4.19, -2.191, 18.462], [-4.211, -11.47, 18.464], [-8.153, -9.214, 18.112]]}}, {"contact_face": "(110)", "contact_strains_percent": [6.3, 0.2], "area_angstrom2": 96.5, "formula": "As54Ga48In35Pd34", "electron_barrier_eV": 0.71, "hole_barrier_eV": 0.52, "interface_energy_J_per_m2": 0.92, "k_mesh": [6, 2, 1], "largest_force_eV_per_angstrom": 0.062, "relaxation_settled": true, "thickest_mixed_layer_angstrom": 0.0, "contact_atoms": 69, "contact_atoms_over_3.6_angstrom_from_the_semiconductors": 48, "structure_from_the_learned_potential": {"lattice_angstrom": [[4.01, 4.01, 0.0], [-12.029, 12.029, 0.0], [-3.908, 6.056, 37.715]], "species": ["In", "In", "In", "In", "In", "In", "Pd", "Pd", "Pd", "Pd", "Pd", "Pd", "Pd", "Pd", "Pd", "Pd", "In", "In", "In", "In", "In", "In", "As", "As", "As", "As", "As", "As", "Ga", "Ga", "Ga", "Ga", "Ga", "Ga", "As", "As", "As", "As", "As", "As", "Ga", "Ga", "Ga", "Ga", "Ga", "Ga", "As", "As", "As", "As", "As", "As", "Ga", "Ga", "Ga", "Ga", "Ga", "Ga", "As", "As", "As", "As", "As", "As", "Ga", "Ga", "Ga", "Ga", "Ga", "Ga", "As", "As", "As", "As", "As", "As", "Ga", "Ga", "Ga", "Ga", "Ga", "Ga", "As", "As", "As", "As", "As", "As", "Ga", "Ga", "Ga", "Ga", "Ga", "Ga", "As", "As", "As", "As", "As", "As", "Ga", "Ga", "Ga", "Ga", "Ga", "Ga", "As", "As", "As", "As", "As", "As", "Ga", "Ga", "Ga", "Ga", "Ga", "Ga", "As", "As", "As", "As", "As", "As", "In", "Pd", "Pd", "In", "In", "In", "In", "Pd", "Pd", "Pd", "Pd", "Pd", "Pd", "In", "In", "Pd", "Pd", "Pd", "In", "In", "In", "Pd", "In", "Pd", "Pd", "Pd", "Pd", "Pd", "Pd", "In", "In", "In", "In", "In", "In", "Pd", "Pd", "Pd", "Pd", "Pd", "Pd", "In", "In", "In", "In", "In", "In"], "cartesian_positions_angstrom": [[-7.14, 14.949, -15.694], [-1.731, 4.159, -15.661], [1.592, 3.519, -15.748], [-7.743, 10.276, -15.495], [-4.272, 9.879, -15.452], [-4.969, 5.204, -15.36], [0.4, 6.056, -15.57], [-0.407, 1.49, -15.672], [-8.942, 12.81, -15.45], [-3.113, 7.38, -15.457], [-6.205, 7.822, -15.253], [-5.746, 12.2, -15.171], [-9.606, 10.612, -13.526], [-3.342, 4.15, -13.455], [3.243, 3.345, -13.572], [-0.068, 3.797, -13.444], [-1.462, 6.43, -13.498], [-10.733, 13.236, -13.39], [-2.003, 1.746, -13.33], [-7.906, 8.067, -13.096], [-7.474, 12.417, -13.037], [-4.494, 7.83, -13.073], [-4.019, 5.675, -11.557], [-4.045, 9.949, -11.499], [-7.97, 10.178, -11.452], [-7.999, 14.432, -11.363], [-0.011, 5.23, -11.22], [0.036, 2.614, -11.149], [-2.025, 9.895, -10.08], [-9.973, 10.161, -9.993], [-5.971, 10.052, -9.993], [-2.162, 5.894, -9.947], [-9.884, 14.115, -9.844], [1.997, 5.968, -9.825], [-6.02, 7.961, -8.649], [-5.993, 12.089, -8.601], [-2.029, 7.944, -8.58], [-9.983, 12.085, -8.488], [-2.095, 3.969, -8.445], [2.072, 4.023, -8.378], [-8.001, 8.012, -7.16], [-4.051, 7.999, -7.154], [-7.956, 12.04, -7.107], [-0.022, 4.012, -7.072], [-0.084, 7.999, -7.055], [-11.956, 12.045, -7.014], [-8.006, 10.013, -5.703], [-8.001, 14.024, -5.659], [-4.027, 6.019, -5.685], [-4.012, 10.014, -5.716], [0.008, 2.022, -5.647], [-0.018, 6.006, -5.657], [-6.015, 6.015, -4.253], [-6.015, 10.024, -4.253], [-2.005, 2.005, -4.253], [-2.005, 6.015, -4.253], [-10.024, 10.024, -4.253], [-10.024, 14.034, -4.253], [-6.015, 8.019, -2.835], [-6.015, 12.029, -2.835], [-2.005, 4.01, -2.835], [-2.005, 8.019, -2.835], [-10.024, 12.029, -2.835], [2.005, 4.01, -2.835], [-4.01, 4.01, -1.418], [-4.01, 8.019, -1.418], [0.0, 0.0, -1.418], [0.0, 4.01, -1.418], [-8.019, 8.019, -1.418], [-8.019, 12.029, -1.418], [-4.01, 6.015, 0.0], [-4.01, 10.024, 0.0], [0.0, 2.005, 0.0], [0.0, 6.015, 0.0], [-8.019, 10.024, 0.0], [-8.019, 14.034, 0.0], [-2.005, 2.005, 1.418], [-2.005, 6.015, 1.418], [-10.024, 10.024, 1.418], [2.005, 2.005, 1.418], [-6.015, 6.015, 1.418], [-6.015, 10.024, 1.418], [-2.005, 4.01, 2.835], [-2.005, 8.019, 2.835], [-10.024, 12.029, 2.835], [2.005, 4.01, 2.835], [-6.015, 8.019, 2.835], [-6.015, 12.029, 2.835], [0.0, 0.0, 4.253], [0.0, 4.01, 4.253], [-8.019, 8.019, 4.253], [-8.019, 12.029, 4.253], [-4.01, 4.01, 4.253], [-4.01, 8.019, 4.253], [-0.004, 2.003, 5.681], [0.018, 6.015, 5.678], [-8.031, 10.029, 5.665], [-8.047, 14.032, 5.681], [-3.999, 6.011, 5.668], [-4.007, 10.025, 5.666], [-6.021, 10.035, 7.071], [-6.006, 6.016, 7.078], [-1.992, 6.013, 7.08], [-10.042, 10.044, 7.076], [2.014, 6.022, 7.116], [-10.048, 14.022, 7.122], [-2.006, 8.012, 8.497], [-6.007, 8.027, 8.479], [-6.016, 12.051, 8.482], [-1.985, 4.03, 8.545], [-10.045, 12.008, 8.555], [1.986, 4.007, 8.548], [-4.013, 8.058, 9.904], [-4.021, 4.018, 9.91], [-8.016, 8.019, 9.878], [-7.989, 12.0, 9.919], [-8.053, 15.989, 9.978], [0.001, 3.999, 10.004], [-4.103, 6.041, 11.327], [-3.976, 10.054, 11.317], [-7.955, 10.0, 11.322], [0.119, 6.08, 11.461], [-8.249, 13.95, 11.442], [-0.067, 1.946, 11.46], [-9.842, 10.734, 12.972], [-1.936, 2.431, 13.021], [-10.156, 13.473, 12.952], [-2.128, 9.616, 13.18], [-5.92, 10.117, 13.068], [-2.459, 5.131, 13.213], [0.866, 3.988, 13.336], [3.642, 3.718, 13.504], [-7.41, 12.475, 13.345], [-4.115, 7.569, 13.488], [-0.733, 7.245, 13.5], [-1.035, 4.18, 15.338], [-4.153, 9.926, 15.345], [0.075, 1.65, 15.357], [-5.386, 12.589, 15.24], [-4.34, 5.224, 15.486], [-7.399, 10.536, 15.407], [-10.361, 11.338, 15.563], [-6.155, 7.912, 15.247], [-8.628, 13.563, 15.436], [0.787, 6.512, 15.588], [1.928, 3.882, 15.798], [-2.498, 7.38, 15.598], [-1.467, 2.167, 17.755], [-10.316, 13.658, 17.752], [-0.767, 7.223, 17.807], [-7.715, 8.305, 17.484], [-4.434, 7.772, 17.535], [-6.815, 13.073, 17.639], [0.354, 4.306, 17.853], [-8.195, 15.651, 17.799], [-2.711, 5.051, 17.637], [-5.736, 10.374, 17.625], [-2.341, 9.741, 17.572], [-8.849, 11.089, 17.745], [2.099, 4.176, 20.074], [-10.437, 11.515, 20.043], [-1.226, 4.981, 19.952], [-4.066, 10.303, 19.797], [-4.557, 5.537, 19.707], [-7.258, 11.11, 20.014], [0.167, 2.069, 20.067], [-8.562, 13.572, 19.967], [0.917, 6.769, 19.982], [-5.959, 8.096, 19.798], [-2.581, 7.474, 19.847], [-5.17, 12.911, 20.0]]}, "structure_relaxed_in_r2scan": {"lattice_angstrom": [[4.01, 4.01, 0.0], [-12.029, 12.029, 0.0], [-3.934, 6.11, 37.781]], "species": ["In", "In", "In", "In", "In", "In", "Pd", "Pd", "Pd", "Pd", "Pd", "Pd", "Pd", "Pd", "Pd", "Pd", "In", "In", "In", "In", "In", "In", "As", "As", "As", "As", "As", "As", "Ga", "Ga", "Ga", "Ga", "Ga", "Ga", "As", "As", "As", "As", "As", "As", "Ga", "Ga", "Ga", "Ga", "Ga", "Ga", "As", "As", "As", "As", "As", "As", "Ga", "Ga", "Ga", "Ga", "Ga", "Ga", "As", "As", "As", "As", "As", "As", "Ga", "Ga", "Ga", "Ga", "Ga", "Ga", "As", "As", "As", "As", "As", "As", "Ga", "Ga", "Ga", "Ga", "Ga", "Ga", "As", "As", "As", "As", "As", "As", "Ga", "Ga", "Ga", "Ga", "Ga", "Ga", "As", "As", "As", "As", "As", "As", "Ga", "Ga", "Ga", "Ga", "Ga", "Ga", "As", "As", "As", "As", "As", "As", "Ga", "Ga", "Ga", "Ga", "Ga", "Ga", "As", "As", "As", "As", "As", "As", "In", "Pd", "Pd", "In", "In", "In", "In", "Pd", "Pd", "Pd", "Pd", "Pd", "Pd", "In", "In", "Pd", "Pd", "Pd", "In", "In", "In", "Pd", "In", "Pd", "Pd", "Pd", "Pd", "Pd", "Pd", "In", "In", "In", "In", "In", "In", "Pd", "Pd", "Pd", "Pd", "Pd", "Pd", "In", "In", "In", "In", "In", "In"], "cartesian_positions_angstrom": [[-7.116, 14.874, -15.734], [-1.678, 4.109, -15.699], [1.606, 3.463, -15.753], [-7.692, 10.281, -15.474], [-4.224, 9.864, -15.408], [-5.005, 5.22, -15.395], [0.42, 6.022, -15.664], [-0.352, 1.37, -15.778], [-9.001, 12.813, -15.594], [-3.107, 7.339, -15.439], [-6.222, 7.876, -15.225], [-5.696, 12.237, -15.22], [-9.595, 10.677, -13.546], [-3.285, 4.274, -13.532], [3.285, 3.335, -13.576], [-0.032, 3.764, -13.474], [-1.359, 6.429, -13.523], [-10.716, 13.248, -13.428], [-1.992, 1.769, -13.406], [-7.929, 8.05, -13.06], [-7.452, 12.416, -13.073], [-4.519, 7.779, -13.032], [-4.05, 5.65, -11.496], [-4.044, 9.934, -11.458], [-7.991, 10.174, -11.424], [-8.002, 14.39, -11.355], [-0.0, 5.301, -11.152], [-0.006, 2.724, -11.116], [-2.029, 9.888, -10.039], [-9.977, 10.139, -9.972], [-5.981, 10.05, -9.97], [-2.164, 5.902, -9.924], [-9.914, 14.13, -9.859], [1.985, 6.012, -9.782], [-6.028, 7.96, -8.621], [-6.004, 12.083, -8.57], [-2.046, 7.944, -8.54], [-10.003, 12.09, -8.488], [-2.106, 3.998, -8.394], [2.083, 4.031, -8.369], [-8.006, 8.013, -7.145], [-4.064, 7.999, -7.138], [-7.973, 12.042, -7.105], [-0.015, 4.018, -7.068], [-0.101, 8.005, -7.036], [-11.953, 12.042, -7.008], [-8.011, 10.019, -5.696], [-8.004, 14.023, -5.652], [-4.031, 6.023, -5.668], [-4.016, 10.015, -5.703], [0.008, 2.025, -5.642], [-0.015, 6.006, -5.645], [-6.015, 6.015, -4.253], [-6.015, 10.024, -4.253], [-2.005, 2.005, -4.253], [-2.005, 6.015, -4.253], [-10.024, 10.024, -4.253], [-10.024, 14.034, -4.253], [-6.015, 8.019, -2.835], [-6.015, 12.029, -2.835], [-2.005, 4.01, -2.835], [-2.005, 8.019, -2.835], [-10.024, 12.029, -2.835], [2.005, 4.01, -2.835], [-4.01, 4.01, -1.418], [-4.01, 8.019, -1.418], [0.0, 0.0, -1.418], [0.0, 4.01, -1.418], [-8.019, 8.019, -1.418], [-8.019, 12.029, -1.418], [-4.01, 6.015, 0.0], [-4.01, 10.024, 0.0], [0.0, 2.005, 0.0], [0.0, 6.015, 0.0], [-8.019, 10.024, 0.0], [-8.019, 14.034, 0.0], [-2.005, 2.005, 1.418], [-2.005, 6.015, 1.418], [-10.024, 10.024, 1.418], [2.005, 2.005, 1.418], [-6.015, 6.015, 1.418], [-6.015, 10.024, 1.418], [-2.005, 4.01, 2.835], [-2.005, 8.019, 2.835], [-10.024, 12.029, 2.835], [2.005, 4.01, 2.835], [-6.015, 8.019, 2.835], [-6.015, 12.029, 2.835], [0.0, 0.0, 4.253], [0.0, 4.01, 4.253], [-8.019, 8.019, 4.253], [-8.019, 12.029, 4.253], [-4.01, 4.01, 4.253], [-4.01, 8.019, 4.253], [-0.004, 2.001, 5.672], [0.019, 6.015, 5.67], [-8.029, 10.029, 5.658], [-8.046, 14.034, 5.672], [-4.002, 6.01, 5.66], [-4.006, 10.027, 5.66], [-6.018, 10.034, 7.064], [-6.005, 6.021, 7.075], [-1.992, 6.009, 7.067], [-10.041, 10.042, 7.066], [2.017, 6.009, 7.111], [-10.048, 14.022, 7.114], [-2.01, 8.009, 8.47], [-6.006, 8.035, 8.471], [-6.012, 12.049, 8.461], [-1.972, 4.022, 8.51], [-10.048, 12.009, 8.528], [1.981, 3.998, 8.538], [-4.006, 8.054, 9.901], [-4.008, 4.019, 9.86], [-8.019, 8.024, 9.871], [-7.994, 11.988, 9.889], [-8.05, 15.965, 9.973], [-0.007, 3.996, 10.014], [-4.118, 6.019, 11.267], [-3.981, 10.063, 11.304], [-7.96, 10.007, 11.295], [0.106, 6.109, 11.416], [-8.231, 13.924, 11.425], [-0.042, 1.922, 11.455], [-9.828, 10.759, 12.975], [-1.934, 2.442, 13.008], [-10.111, 13.519, 13.01], [-2.116, 9.587, 13.151], [-5.928, 10.104, 13.07], [-2.521, 5.13, 13.184], [0.827, 4.01, 13.327], [3.633, 3.813, 13.446], [-7.336, 12.506, 13.347], [-4.184, 7.582, 13.528], [-0.763, 7.181, 13.516], [-1.056, 4.282, 15.375], [-4.133, 9.907, 15.385], [0.077, 1.698, 15.355], [-5.347, 12.574, 15.222], [-4.328, 5.195, 15.512], [-7.416, 10.598, 15.449], [-10.385, 11.4, 15.565], [-6.184, 7.941, 15.251], [-8.598, 13.574, 15.429], [0.824, 6.513, 15.573], [1.954, 3.876, 15.779], [-2.515, 7.375, 15.58], [-1.456, 2.229, 17.721], [-10.268, 13.614, 17.747], [-0.766, 7.232, 17.756], [-7.732, 8.304, 17.515], [-4.414, 7.787, 17.554], [-6.846, 13.029, 17.603], [0.428, 4.309, 17.881], [-8.212, 15.662, 17.823], [-2.699, 5.053, 17.694], [-5.74, 10.365, 17.649], [-2.327, 9.742, 17.561], [-8.879, 11.065, 17.776], [2.163, 4.102, 20.184], [-10.508, 11.466, 20.064], [-1.19, 4.873, 19.993], [-4.013, 10.244, 19.805], [-4.63, 5.543, 19.744], [-7.275, 11.06, 20.042], [0.164, 2.078, 20.092], [-8.583, 13.539, 20.016], [0.911, 6.726, 19.991], [-5.957, 8.108, 19.804], [-2.567, 7.444, 19.829], [-5.199, 12.897, 20.013]]}}, {"contact_face": "(100)", "contact_strains_percent": [-3.0, -3.0], "area_angstrom2": 80.4, "formula": "As35Ga39In33Pd39", "electron_barrier_eV": 0.73, "hole_barrier_eV": 0.49, "interface_energy_J_per_m2": 1.0, "k_mesh": [4, 4, 1], "largest_force_eV_per_angstrom": 0.035, "relaxation_settled": true, "thickest_mixed_layer_angstrom": 0.0, "contact_atoms": 72, "contact_atoms_over_3.6_angstrom_from_the_semiconductors": 49, "structure_from_the_learned_potential": {"lattice_angstrom": [[4.01, 8.019, 0.0], [-8.019, 4.01, 0.0], [0.043, -4.866, 36.516]], "species": ["In", "In", "In", "In", "In", "In", "In", "In", "Pd", "Pd", "Pd", "Pd", "Pd", "Pd", "Pd", "Pd", "Ga", "In", "Ga", "Ga", "Ga", "Ga", "As", "As", "As", "As", "As", "Ga", "Ga", "Ga", "Ga", "Ga", "As", "As", "As", "As", "As", "Ga", "Ga", "Ga", "Ga", "Ga", "As", "As", "As", "As", "As", "Ga", "Ga", "Ga", "Ga", "Ga", "As", "As", "As", "As", "As", "Ga", "Ga", "Ga", "Ga", "Ga", "As", "As", "As", "As", "As", "Ga", "Ga", "Ga", "Ga", "Ga", "As", "As", "As", "As", "As", "Ga", "Ga", "Ga", "Ga", "Ga", "As", "As", "As", "As", "As", "Ga", "Ga", "Ga", "Ga", "Pd", "Pd", "Pd", "Pd", "Pd", "Pd", "Pd", "In", "In", "In", "In", "In", "In", "In", "In", "Pd", "Pd", "Pd", "Pd", "Pd", "Pd", "Pd", "Pd", "In", "In", "In", "In", "In", "In", "In", "In", "Pd", "Pd", "Pd", "Pd", "Pd", "Pd", "Pd", "Pd", "In", "In", "In", "In", "In", "In", "In", "In", "Pd", "Pd", "Pd", "Pd", "Pd", "Pd", "Pd", "Pd"], "cartesian_positions_angstrom": [[-3.03, 4.788, -13.497], [-2.047, 1.824, -13.5], [-6.096, 3.79, -13.467], [2.887, 6.858, -13.496], [-0.028, 5.819, -13.435], [0.904, 2.898, -13.366], [-1.096, 8.763, -13.233], [-4.103, 7.853, -13.231], [-5.14, 5.72, -11.957], [-3.175, 10.016, -11.799], [-1.177, 3.798, -11.728], [1.086, 7.922, -11.748], [-3.965, 2.718, -11.614], [-0.067, 0.955, -11.583], [1.476, 4.95, -11.184], [-3.361, 7.407, -10.564], [-3.307, 4.906, -10.453], [-0.783, 6.345, -10.462], [2.97, 6.711, -10.331], [-2.007, 1.887, -10.102], [-6.436, 5.898, -9.873], [-1.653, 10.196, -9.87], [1.938, 4.061, -8.772], [-2.046, 3.889, -8.541], [-1.924, 8.097, -8.584], [2.107, 8.039, -8.457], [-6.02, 4.029, -8.334], [-4.062, 8.007, -7.247], [0.043, 4.049, -7.189], [0.051, 7.952, -7.082], [-3.974, 4.001, -7.011], [-8.011, 4.029, -6.949], [-4.007, 1.96, -5.666], [-4.001, 6.054, -5.698], [-4.023, 9.968, -5.687], [0.004, 2.074, -5.664], [-0.001, 5.977, -5.671], [2.005, 6.015, -4.253], [-2.005, 2.005, -4.253], [-2.005, 6.015, -4.253], [-2.005, 10.024, -4.253], [-6.015, 6.015, -4.253], [2.005, 8.019, -2.835], [-2.005, 4.01, -2.835], [-2.005, 8.019, -2.835], [-6.015, 4.01, -2.835], [2.005, 4.01, -2.835], [-4.01, 8.019, -1.418], [4.01, 8.019, -1.418], [0.0, 4.01, -1.418], [0.0, 8.019, -1.418], [-4.01, 4.01, -1.418], [-4.01, 10.024, 0.0], [0.0, 2.005, 0.0], [0.0, 6.015, 0.0], [-4.01, 2.005, 0.0], [-4.01, 6.015, 0.0], [-2.005, 6.015, 1.418], [-2.005, 10.024, 1.418], [-6.015, 6.015, 1.418], [2.005, 6.015, 1.418], [-2.005, 2.005, 1.418], [-2.005, 8.019, 2.835], [-6.015, 4.01, 2.835], [2.005, 4.01, 2.835], [2.005, 8.019, 2.835], [-2.005, 4.01, 2.835], [0.0, 4.01, 4.253], [0.0, 8.019, 4.253], [-4.01, 4.01, 4.253], [-4.01, 8.019, 4.253], [0.0, 0.0, 4.253], [-0.003, 6.013, 5.742], [-4.076, 1.994, 5.674], [-4.019, 6.04, 5.65], [-3.999, 10.0, 5.648], [0.068, 2.011, 5.679], [-2.007, 2.013, 6.948], [2.078, 5.884, 7.108], [-2.071, 9.942, 7.152], [-5.94, 6.111, 7.156], [-2.084, 6.137, 7.128], [-2.133, 4.008, 8.381], [2.11, 8.006, 8.374], [-5.994, 4.016, 8.489], [-2.233, 8.076, 8.759], [-5.822, 7.986, 8.752], [0.056, 7.48, 9.525], [-0.091, 4.503, 9.547], [-0.011, 0.776, 9.79], [-3.962, 3.266, 9.857], [-4.04, 8.105, 10.664], [-0.911, 9.208, 11.047], [-2.046, 1.956, 11.032], [0.864, 2.762, 11.07], [2.86, 6.991, 11.151], [-6.028, 3.968, 11.123], [0.053, 6.01, 11.458], [-4.91, 6.009, 12.517], [-2.152, 7.044, 12.536], [-3.096, 9.943, 12.607], [2.098, 4.833, 12.686], [-1.085, 3.941, 12.702], [0.975, 8.092, 12.836], [-3.983, 3.039, 12.836], [-0.07, 0.928, 12.839], [2.987, 6.895, 14.491], [-4.017, 7.976, 14.56], [-1.132, 9.007, 14.4], [-0.013, 5.964, 14.385], [1.047, 2.936, 14.401], [-6.05, 3.964, 14.378], [-3.013, 5.07, 14.421], [-2.0, 2.006, 14.584], [0.016, 0.944, 16.2], [-3.023, 10.008, 16.207], [-4.069, 2.981, 16.172], [0.962, 7.96, 16.157], [1.961, 4.953, 16.194], [-5.05, 5.954, 16.164], [-1.989, 6.991, 16.167], [-0.98, 3.998, 16.17], [2.966, 6.978, 17.928], [-4.008, 7.961, 17.915], [-0.999, 8.971, 17.915], [-0.033, 5.99, 17.943], [0.992, 2.96, 17.953], [-5.995, 3.979, 17.99], [-3.018, 4.981, 17.834], [-2.037, 1.966, 17.837], [-0.039, 0.972, 19.616], [-2.99, 9.972, 19.622], [-3.987, 2.957, 19.659], [0.964, 7.993, 19.664], [1.977, 4.969, 19.625], [-4.988, 5.975, 19.656], [-2.023, 6.959, 19.675], [-1.073, 3.961, 19.63], [3.035, 6.986, 21.274], [-4.005, 8.036, 21.326], [-1.0, 9.042, 21.458], [-0.055, 5.892, 21.373], [0.932, 2.961, 21.309], [-6.008, 3.964, 21.324], [-3.033, 4.881, 21.501], [-2.009, 1.977, 21.458]]}, "structure_relaxed_in_r2scan": {"lattice_angstrom": [[4.01, 8.019, 0.0], [-8.019, 4.01, 0.0], [0.045, -4.871, 36.434]], "species": ["In", "In", "In", "In", "In", "In", "In", "In", "Pd", "Pd", "Pd", "Pd", "Pd", "Pd", "Pd", "Pd", "Ga", "In", "Ga", "Ga", "Ga", "Ga", "As", "As", "As", "As", "As", "Ga", "Ga", "Ga", "Ga", "Ga", "As", "As", "As", "As", "As", "Ga", "Ga", "Ga", "Ga", "Ga", "As", "As", "As", "As", "As", "Ga", "Ga", "Ga", "Ga", "Ga", "As", "As", "As", "As", "As", "Ga", "Ga", "Ga", "Ga", "Ga", "As", "As", "As", "As", "As", "Ga", "Ga", "Ga", "Ga", "Ga", "As", "As", "As", "As", "As", "Ga", "Ga", "Ga", "Ga", "Ga", "As", "As", "As", "As", "As", "Ga", "Ga", "Ga", "Ga", "Pd", "Pd", "Pd", "Pd", "Pd", "Pd", "Pd", "In", "In", "In", "In", "In", "In", "In", "In", "Pd", "Pd", "Pd", "Pd", "Pd", "Pd", "Pd", "Pd", "In", "In", "In", "In", "In", "In", "In", "In", "Pd", "Pd", "Pd", "Pd", "Pd", "Pd", "Pd", "Pd", "In", "In", "In", "In", "In", "In", "In", "In", "Pd", "Pd", "Pd", "Pd", "Pd", "Pd", "Pd", "Pd"], "cartesian_positions_angstrom": [[-3.014, 4.8, -13.476], [-2.031, 1.833, -13.482], [-6.113, 3.822, -13.442], [2.882, 6.871, -13.484], [-0.034, 5.82, -13.407], [0.914, 2.916, -13.354], [-1.097, 8.754, -13.229], [-4.082, 7.856, -13.221], [-5.136, 5.731, -11.948], [-3.175, 10.021, -11.825], [-1.176, 3.81, -11.717], [1.085, 7.95, -11.742], [-3.981, 2.725, -11.659], [-0.078, 0.97, -11.608], [1.46, 5.019, -11.149], [-3.409, 7.441, -10.546], [-3.312, 4.93, -10.443], [-0.81, 6.381, -10.477], [3.004, 6.752, -10.341], [-2.032, 1.89, -10.095], [-6.416, 5.887, -9.86], [-1.663, 10.162, -9.885], [1.91, 4.05, -8.774], [-2.068, 3.881, -8.541], [-1.912, 8.093, -8.57], [2.118, 8.035, -8.454], [-6.02, 4.002, -8.34], [-4.076, 7.997, -7.261], [0.025, 4.045, -7.188], [0.061, 7.942, -7.081], [-3.994, 3.984, -7.004], [-7.998, 4.029, -6.947], [-4.005, 1.948, -5.658], [-4.002, 6.051, -5.699], [-4.022, 9.962, -5.689], [0.004, 2.076, -5.659], [-0.002, 5.973, -5.666], [2.005, 6.015, -4.253], [-2.005, 2.005, -4.253], [-2.005, 6.015, -4.253], [-2.005, 10.024, -4.253], [-6.015, 6.015, -4.253], [2.005, 8.019, -2.835], [-2.005, 4.01, -2.835], [-2.005, 8.019, -2.835], [-6.015, 4.01, -2.835], [2.005, 4.01, -2.835], [-4.01, 8.019, -1.418], [4.01, 8.019, -1.418], [0.0, 4.01, -1.418], [0.0, 8.019, -1.418], [-4.01, 4.01, -1.418], [-4.01, 10.024, 0.0], [0.0, 2.005, 0.0], [0.0, 6.015, 0.0], [-4.01, 2.005, 0.0], [-4.01, 6.015, 0.0], [-2.005, 6.015, 1.418], [-2.005, 10.024, 1.418], [-6.015, 6.015, 1.418], [2.005, 6.015, 1.418], [-2.005, 2.005, 1.418], [-2.005, 8.019, 2.835], [-6.015, 4.01, 2.835], [2.005, 4.01, 2.835], [2.005, 8.019, 2.835], [-2.005, 4.01, 2.835], [0.0, 4.01, 4.253], [0.0, 8.019, 4.253], [-4.01, 4.01, 4.253], [-4.01, 8.019, 4.253], [0.0, 0.0, 4.253], [-0.007, 6.014, 5.734], [-4.082, 1.998, 5.67], [-4.023, 6.041, 5.648], [-3.986, 10.002, 5.65], [0.072, 2.014, 5.677], [-2.008, 2.028, 6.94], [2.078, 5.896, 7.101], [-2.068, 9.945, 7.176], [-5.938, 6.122, 7.168], [-2.086, 6.132, 7.127], [-2.132, 4.01, 8.379], [2.108, 8.023, 8.342], [-5.992, 4.031, 8.486], [-2.204, 8.061, 8.759], [-5.827, 8.009, 8.744], [0.106, 7.494, 9.555], [-0.104, 4.494, 9.573], [-0.02, 0.735, 9.789], [-3.953, 3.274, 9.873], [-4.03, 8.103, 10.637], [-0.929, 9.211, 11.053], [-2.04, 1.927, 11.098], [0.885, 2.758, 11.079], [2.857, 7.012, 11.24], [-6.04, 3.949, 11.168], [0.065, 6.013, 11.482], [-4.894, 5.997, 12.512], [-2.154, 7.03, 12.537], [-3.087, 9.925, 12.628], [2.107, 4.815, 12.689], [-1.064, 3.941, 12.714], [0.941, 8.091, 12.868], [-3.982, 3.032, 12.84], [-0.054, 0.937, 12.861], [2.969, 6.884, 14.482], [-4.013, 7.968, 14.554], [-1.141, 8.999, 14.442], [-0.003, 5.954, 14.448], [1.056, 2.942, 14.435], [-6.045, 3.96, 14.435], [-3.004, 5.078, 14.409], [-2.004, 2.01, 14.562], [0.007, 0.946, 16.187], [-3.038, 10.004, 16.203], [-4.054, 2.985, 16.166], [0.97, 7.974, 16.158], [1.981, 4.944, 16.198], [-5.031, 5.961, 16.162], [-2.006, 6.989, 16.174], [-0.99, 3.989, 16.164], [2.967, 6.978, 17.923], [-4.008, 7.967, 17.912], [-1.006, 8.986, 17.901], [-0.033, 5.983, 17.852], [0.994, 2.956, 17.942], [-5.996, 3.98, 17.914], [-3.015, 4.98, 17.863], [-2.035, 1.97, 17.814], [-0.031, 0.971, 19.565], [-2.969, 9.983, 19.592], [-3.988, 2.959, 19.623], [0.962, 7.993, 19.615], [1.962, 4.976, 19.599], [-4.993, 5.968, 19.621], [-2.0, 6.961, 19.642], [-1.067, 3.966, 19.596], [3.04, 6.991, 21.205], [-4.004, 8.024, 21.27], [-0.972, 9.043, 21.41], [-0.063, 5.899, 21.382], [0.919, 2.959, 21.261], [-6.011, 3.97, 21.293], [-3.028, 4.898, 21.429], [-2.004, 1.973, 21.398]]}}, {"contact_face": "(110)", "contact_strains_percent": [6.3, 0.2], "area_angstrom2": 96.5, "formula": "As42Ga48In36Pd38", "electron_barrier_eV": 0.64, "hole_barrier_eV": 0.59, "interface_energy_J_per_m2": 0.91, "k_mesh": [4, 2, 1], "largest_force_eV_per_angstrom": 0.055, "relaxation_settled": true, "thickest_mixed_layer_angstrom": 0.0, "contact_atoms": 74, "contact_atoms_over_3.6_angstrom_from_the_semiconductors": 49, "structure_from_the_learned_potential": {"lattice_angstrom": [[8.019, 0.0, 0.0], [0.0, 12.029, 0.0], [-2.097, -4.701, 35.606]], "species": ["In", "In", "In", "In", "In", "In", "Pd", "Pd", "Pd", "Pd", "Pd", "Pd", "Pd", "In", "Pd", "Pd", "Pd", "In", "In", "Pd", "In", "In", "In", "Pd", "Pd", "Ga", "Ga", "Ga", "Ga", "Ga", "Ga", "As", "As", "As", "As", "As", "As", "Ga", "Ga", "Ga", "Ga", "Ga", "Ga", "As", "As", "As", "As", "As", "As", "Ga", "Ga", "Ga", "Ga", "Ga", "Ga", "As", "As", "As", "As", "As", "As", "Ga", "Ga", "Ga", "Ga", "Ga", "Ga", "As", "As", "As", "As", "As", "As", "Ga", "Ga", "Ga", "Ga", "Ga", "Ga", "As", "As", "As", "As", "As", "As", "Ga", "Ga", "Ga", "Ga", "Ga", "Ga", "As", "As", "As", "As", "As", "As", "Ga", "Ga", "Ga", "Ga", "Ga", "Ga", "As", "As", "As", "As", "As", "As", "Ga", "Ga", "Ga", "Ga", "Ga", "Ga", "Pd", "In", "In", "Pd", "Pd", "In", "In", "Pd", "In", "In", "Pd", "Pd", "Pd", "Pd", "Pd", "Pd", "Pd", "Pd", "Pd", "In", "In", "In", "In", "In", "In", "Pd", "Pd", "Pd", "Pd", "Pd", "Pd", "In", "In", "In", "In", "In", "In", "Pd", "Pd", "Pd", "Pd", "Pd", "Pd", "In", "In", "In", "In", "In", "In"], "cartesian_positions_angstrom": [[3.999, 5.712, -14.591], [6.8, 9.619, -14.465], [1.286, 1.769, -14.468], [3.955, 11.703, -14.457], [6.621, 3.616, -14.272], [1.282, 7.657, -14.268], [3.921, 8.643, -14.498], [6.576, 0.701, -14.418], [4.03, 2.544, -14.537], [1.448, 10.524, -14.391], [6.742, 6.564, -14.433], [1.241, 4.594, -14.196], [5.448, 10.587, -12.391], [0.081, 11.812, -12.294], [5.404, 5.109, -12.222], [2.818, 6.577, -12.249], [2.517, 1.101, -12.162], [5.428, 7.8, -12.267], [2.835, 9.577, -12.138], [7.894, 2.495, -12.013], [2.978, 3.777, -12.168], [5.195, 1.411, -12.077], [0.085, 5.618, -11.946], [-0.014, 9.274, -11.713], [3.813, 11.364, -10.247], [6.177, 10.022, -10.064], [1.476, 2.069, -10.063], [6.072, 5.958, -9.953], [1.966, 6.129, -9.957], [6.63, 2.124, -9.869], [1.526, 9.988, -9.822], [6.094, 0.034, -8.6], [1.937, 0.079, -8.584], [1.998, 4.042, -8.6], [6.014, 8.016, -8.567], [6.026, 4.015, -8.472], [1.98, 8.028, -8.43], [4.029, 0.006, -7.177], [3.972, 3.982, -7.105], [4.033, 8.019, -7.081], [0.037, 4.039, -7.087], [7.98, 7.972, -7.068], [7.996, 12.003, -7.025], [4.005, 1.982, -5.697], [4.009, 5.998, -5.685], [4.017, 10.045, -5.707], [8.029, 2.016, -5.678], [8.017, 6.001, -5.646], [8.014, 9.987, -5.662], [6.015, 10.024, -4.253], [6.015, 2.005, -4.253], [6.015, 6.015, -4.253], [2.005, 10.024, -4.253], [2.005, 2.005, -4.253], [2.005, 6.015, -4.253], [6.015, 0.0, -2.835], [6.015, 4.01, -2.835], [6.015, 8.019, -2.835], [2.005, 12.029, -2.835], [2.005, 4.01, -2.835], [2.005, 8.019, -2.835], [0.0, 8.019, -1.418], [0.0, 0.0, -1.418], [0.0, 4.01, -1.418], [4.01, 8.019, -1.418], [4.01, 0.0, -1.418], [4.01, 4.01, -1.418], [0.0, 10.024, 0.0], [0.0, 2.005, 0.0], [0.0, 6.015, 0.0], [4.01, 10.024, 0.0], [4.01, 2.005, 0.0], [4.01, 6.015, 0.0], [2.005, 6.015, 1.418], [2.005, 10.024, 1.418], [2.005, 2.005, 1.418], [6.015, 6.015, 1.418], [6.015, 10.024, 1.418], [6.015, 2.005, 1.418], [2.005, 8.019, 2.835], [2.005, 12.029, 2.835], [2.005, 4.01, 2.835], [6.015, 8.019, 2.835], [6.015, 12.029, 2.835], [6.015, 4.01, 2.835], [4.01, 4.01, 4.253], [4.01, 8.019, 4.253], [4.01, 0.0, 4.253], [8.019, 4.01, 4.253], [8.019, 8.019, 4.253], [8.019, 0.0, 4.253], [3.996, 6.008, 5.657], [3.972, 10.018, 5.677], [3.989, 2.013, 5.705], [8.044, 6.008, 5.705], [8.032, 10.03, 5.676], [8.051, 2.008, 5.653], [6.0, 10.014, 7.03], [6.056, 2.12, 7.026], [5.988, 5.9, 7.047], [1.988, 10.029, 7.135], [2.05, 6.013, 7.142], [1.969, 2.018, 7.155], [6.036, 0.05, 8.401], [5.943, 7.968, 8.426], [1.941, 8.024, 8.6], [2.022, 0.001, 8.604], [2.027, 4.02, 8.613], [6.02, 3.992, 8.598], [4.121, 0.501, 9.882], [7.87, 7.503, 9.874], [7.963, 11.832, 9.936], [3.989, 8.277, 9.947], [0.031, 4.428, 10.041], [3.99, 3.685, 10.105], [5.937, 10.054, 10.202], [4.874, 5.537, 11.829], [7.074, 2.531, 11.874], [7.69, 6.064, 11.914], [4.294, 1.97, 11.904], [2.147, 7.058, 12.241], [1.799, 0.909, 12.193], [1.577, 3.697, 12.08], [4.55, 11.118, 12.287], [7.388, 8.95, 12.222], [7.368, 11.73, 12.283], [4.516, 8.353, 12.314], [1.958, 10.044, 12.588], [5.953, 4.056, 13.908], [3.384, 5.974, 14.508], [0.672, 7.861, 14.445], [5.97, 9.963, 14.391], [3.276, 0.305, 14.484], [0.609, 2.055, 14.497], [3.315, 3.155, 14.258], [0.608, 4.98, 14.342], [5.946, 1.095, 14.349], [6.026, 6.978, 14.314], [0.589, 11.098, 14.626], [3.3, 9.049, 14.696], [7.379, 6.253, 16.675], [7.314, 12.357, 16.725], [4.789, 7.786, 16.696], [2.032, 4.044, 16.61], [4.648, 2.017, 16.681], [1.947, 10.251, 16.824], [2.029, 7.0, 16.72], [1.982, 1.123, 16.784], [7.316, 9.099, 16.661], [4.765, 4.946, 16.635], [7.264, 3.185, 16.565], [4.688, 11.124, 16.623], [5.984, 3.869, 18.951], [5.92, 10.101, 18.91], [3.417, 5.955, 18.914], [0.537, 2.302, 18.872], [3.355, 11.829, 18.972], [0.598, 8.173, 18.888], [0.63, 5.09, 18.864], [0.536, 11.147, 18.989], [6.031, 7.006, 19.024], [3.306, 3.014, 18.933], [5.968, 0.985, 18.992], [3.344, 8.961, 18.841]]}, "structure_relaxed_in_r2scan": {"lattice_angstrom": [[8.019, 0.0, 0.0], [0.0, 12.029, 0.0], [-2.079, -4.671, 35.632]], "species": ["In", "In", "In", "In", "In", "In", "Pd", "Pd", "Pd", "Pd", "Pd", "Pd", "Pd", "In", "Pd", "Pd", "Pd", "In", "In", "Pd", "In", "In", "In", "Pd", "Pd", "Ga", "Ga", "Ga", "Ga", "Ga", "Ga", "As", "As", "As", "As", "As", "As", "Ga", "Ga", "Ga", "Ga", "Ga", "Ga", "As", "As", "As", "As", "As", "As", "Ga", "Ga", "Ga", "Ga", "Ga", "Ga", "As", "As", "As", "As", "As", "As", "Ga", "Ga", "Ga", "Ga", "Ga", "Ga", "As", "As", "As", "As", "As", "As", "Ga", "Ga", "Ga", "Ga", "Ga", "Ga", "As", "As", "As", "As", "As", "As", "Ga", "Ga", "Ga", "Ga", "Ga", "Ga", "As", "As", "As", "As", "As", "As", "Ga", "Ga", "Ga", "Ga", "Ga", "Ga", "As", "As", "As", "As", "As", "As", "Ga", "Ga", "Ga", "Ga", "Ga", "Ga", "Pd", "In", "In", "Pd", "Pd", "In", "In", "Pd", "In", "In", "Pd", "Pd", "Pd", "Pd", "Pd", "Pd", "Pd", "Pd", "Pd", "In", "In", "In", "In", "In", "In", "Pd", "Pd", "Pd", "Pd", "Pd", "Pd", "In", "In", "In", "In", "In", "In", "Pd", "Pd", "Pd", "Pd", "Pd", "Pd", "In", "In", "In", "In", "In", "In"], "cartesian_positions_angstrom": [[3.998, 5.68, -14.608], [6.764, 9.625, -14.518], [1.299, 1.831, -14.496], [3.936, 11.719, -14.392], [6.621, 3.686, -14.216], [1.228, 7.626, -14.24], [3.933, 8.54, -14.505], [6.558, 0.87, -14.436], [4.007, 2.576, -14.579], [1.452, 10.412, -14.45], [6.659, 6.581, -14.511], [1.305, 4.703, -14.339], [5.432, 10.543, -12.428], [0.105, 11.814, -12.426], [5.404, 5.191, -12.197], [2.774, 6.535, -12.252], [2.538, 1.152, -12.209], [5.468, 7.815, -12.269], [2.83, 9.52, -12.153], [7.877, 2.458, -12.014], [3.02, 3.787, -12.193], [5.198, 1.367, -12.034], [0.099, 5.473, -11.944], [0.014, 9.321, -11.748], [3.817, 11.369, -10.325], [6.186, 10.027, -10.067], [1.485, 2.078, -10.074], [6.109, 5.944, -9.928], [1.946, 6.119, -9.945], [6.59, 2.091, -9.858], [1.555, 10.003, -9.841], [6.103, 0.013, -8.57], [1.939, 0.093, -8.599], [2.0, 4.032, -8.572], [6.007, 8.019, -8.56], [6.017, 3.998, -8.443], [1.964, 8.04, -8.426], [4.023, 0.013, -7.19], [3.969, 3.986, -7.09], [4.022, 8.021, -7.087], [0.033, 4.028, -7.076], [7.969, 7.982, -7.061], [8.019, 11.991, -7.028], [4.005, 1.983, -5.688], [4.007, 6.005, -5.678], [4.012, 10.05, -5.707], [8.026, 2.007, -5.666], [8.014, 6.003, -5.641], [8.018, 9.988, -5.647], [6.015, 10.024, -4.253], [6.015, 2.005, -4.253], [6.015, 6.015, -4.253], [2.005, 10.024, -4.253], [2.005, 2.005, -4.253], [2.005, 6.015, -4.253], [6.015, 0.0, -2.835], [6.015, 4.01, -2.835], [6.015, 8.019, -2.835], [2.005, 12.029, -2.835], [2.005, 4.01, -2.835], [2.005, 8.019, -2.835], [0.0, 8.019, -1.418], [0.0, 0.0, -1.418], [0.0, 4.01, -1.418], [4.01, 8.019, -1.418], [4.01, 0.0, -1.418], [4.01, 4.01, -1.418], [0.0, 10.024, 0.0], [0.0, 2.005, 0.0], [0.0, 6.015, 0.0], [4.01, 10.024, 0.0], [4.01, 2.005, 0.0], [4.01, 6.015, 0.0], [2.005, 6.015, 1.418], [2.005, 10.024, 1.418], [2.005, 2.005, 1.418], [6.015, 6.015, 1.418], [6.015, 10.024, 1.418], [6.015, 2.005, 1.418], [2.005, 8.019, 2.835], [2.005, 12.029, 2.835], [2.005, 4.01, 2.835], [6.015, 8.019, 2.835], [6.015, 12.029, 2.835], [6.015, 4.01, 2.835], [4.01, 4.01, 4.253], [4.01, 8.019, 4.253], [4.01, 0.0, 4.253], [8.019, 4.01, 4.253], [8.019, 8.019, 4.253], [8.019, 0.0, 4.253], [3.992, 6.008, 5.643], [3.976, 10.019, 5.672], [3.986, 2.009, 5.697], [8.041, 6.006, 5.699], [8.035, 10.022, 5.666], [8.054, 2.008, 5.65], [6.008, 10.004, 7.031], [6.054, 2.116, 7.028], [5.977, 5.903, 7.047], [1.989, 10.01, 7.132], [2.052, 5.988, 7.133], [1.972, 2.014, 7.159], [6.03, 0.037, 8.389], [5.962, 7.967, 8.431], [1.968, 8.001, 8.577], [1.997, -0.022, 8.587], [2.048, 4.01, 8.611], [6.027, 3.993, 8.581], [4.105, 0.372, 9.89], [7.9, 7.482, 9.866], [7.937, 11.825, 9.951], [4.009, 8.227, 9.957], [0.043, 4.378, 10.036], [4.024, 3.693, 10.13], [5.869, 10.076, 10.276], [4.891, 5.549, 11.856], [7.015, 2.544, 11.862], [7.719, 6.051, 11.903], [4.271, 1.878, 11.877], [2.116, 7.113, 12.34], [1.761, 0.909, 12.224], [1.521, 3.659, 12.142], [4.54, 11.088, 12.376], [7.396, 8.96, 12.198], [7.331, 11.73, 12.316], [4.498, 8.333, 12.34], [1.932, 10.092, 12.638], [6.021, 4.113, 14.106], [3.456, 5.876, 14.466], [0.628, 8.141, 14.556], [5.991, 9.826, 14.497], [3.291, 0.294, 14.518], [0.597, 2.131, 14.519], [3.34, 3.145, 14.205], [0.66, 5.046, 14.338], [5.942, 1.157, 14.328], [6.07, 6.979, 14.287], [0.525, 11.127, 14.663], [3.308, 9.1, 14.719], [7.381, 6.198, 16.648], [7.332, 12.519, 16.707], [4.798, 7.835, 16.681], [2.043, 4.045, 16.59], [4.633, 2.132, 16.625], [1.986, 10.35, 16.807], [2.042, 6.978, 16.642], [2.005, 1.159, 16.798], [7.346, 9.097, 16.808], [4.749, 5.007, 16.69], [7.279, 3.257, 16.598], [4.752, 11.188, 16.638], [5.965, 3.859, 18.978], [5.888, 10.124, 18.984], [3.361, 6.105, 18.92], [0.536, 2.315, 18.928], [3.364, 11.769, 19.019], [0.588, 7.916, 18.95], [0.66, 5.078, 18.869], [0.523, 11.196, 18.955], [5.992, 7.032, 19.078], [3.301, 3.061, 18.916], [5.927, 1.011, 18.967], [3.292, 8.971, 18.815]]}}], "notes_on_the_results": {"notes": ["in cell 2 the two interfaces together are rich in the semiconductor's anions, as the search could choose among a face's endings and add atoms; a real contact with fewer to draw on could have another barrier", "the search could add or remove atoms at the chemical potentials given, as if from a reservoir, and the interface energy includes what that gained; had the two crystals been their only source, with pure elements left over, the same cells would give 1.29 J/m², or less if those elements reacted in turn", "the calculated gap is 0.2 to 0.4 eV narrower than the measured one"]}, "run_times": ["structure search with the learned potential PET-MAD, 4 runs (146 to 171 atoms): 716 to 843 s each on 16 vCPUs (AMD EPYC).", "r²SCAN relaxation in our DFT code, 4 runs (146 to 171 atoms): 178 to 811 s each on 16 vCPUs (AMD EPYC).", "r²SCAN single point in our DFT code (153 atoms): 925 s on 16 vCPUs (AMD EPYC).", "r²SCAN single point in our DFT code, 3 runs (146 to 171 atoms): 152 to 192 s each on 60 vCPUs (Intel Xeon)."]}